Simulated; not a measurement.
{"formula": "NiS2", "space_group": "Pa-3", "property": "an insulator's band gap by Slater's half-occupation idea, a semilocal stand-in for GW", "method": {"name": "the DFT-1/2 method, starting from the crystal as relaxed in r²SCAN", "program": "VASP 6.6.1; Quantum ESPRESSO 7.5 for the free atoms' tabulated potentials", "in_general": "Ferreira, Marques and Teles's method (2008) adds to PBEsol the change in an atom's potential on losing half an electron, cut off to give the widest gap. It is self-consistent, without spin–orbit coupling. Against Tran and Blaha's measured gaps (2017), ours average 0.3 eV too wide for 32 semiconductors (at worst 1.0), and too narrow for five wide-gap oxides (0.5), seven wide-gap halides (1.0), and copper(I) oxide and halides (0.9). Quantum ESPRESSO's atomic code gives that change in the potential, and VASP the levels. Our own scripts trim the change, add it to the PAW data, choose the shells and radii, and find the band edges.", "caveats": ["The method is poor for magnets. In our tests the gaps of Fe₂O₃, MnO and NiO lay 0.6, 1.6 and 3.3 eV under the measured ones, Cr₂O₃'s wasn't widened, and CoO's and EuO's stayed closed. Both spins have the same correction here, but Doumont, Tran and Blaha (2019) did little better on the first five with one that depends on the spin. It can also err the other way: ferromagnetic GdN got a least direct gap of 1.9 eV, for a measured optical gap of 0.9 (Trodahl et al., 2007)."]}, "notes": ["The method is poor for magnets. In our tests the gaps of Fe₂O₃, MnO and NiO lay 0.6, 1.6 and 3.3 eV under the measured ones, Cr₂O₃'s wasn't widened, and CoO's and EuO's stayed closed. Both spins have the same correction here, but Doumont, Tran and Blaha (2019) did little better on the first five with one that depends on the spin. It can also err the other way: ferromagnetic GdN got a least direct gap of 1.9 eV, for a measured optical gap of 0.9 (Trodahl et al., 2007)."], "structure": {"cell": {"a": 5.695}, "sites": [["Ni", "4a", 0, 0, 0], ["S", "8c", 0.3953, 0.3953, 0.3953]], "relaxed_in": "r²SCAN", "starting_structure": "a measured one from the Crystallography Open Database"}, "values": {"band_gap_in_PBEsol-1/2_in_eV": null, "excess_of_the_least_direct_gap_over_the_band_gap_in_PBEsol-1/2_in_eV": null}, "notes_on_the_results": {"notes": ["Band gap in PBEsol-1/2, by VASP, on the structure and in the magnetic order that r²SCAN gave: not settled, since it ended without a gap, and its open shell may be in other orbitals than the ground state's: it began from free atoms.", "Moments within atomic spheres in PBEsol-1/2: Ni 0.91 μB (r²SCAN has 1.30)."]}, "run_times": {"this_calculation": ["VASP, PBEsol-1/2 ground state and band-edge search, with the coarser runs that choose the correction (24 atoms, 4×4×4 k-mesh, spin-polarised): 3.0 h on 16 vCPUs (Intel Xeon)."]}}